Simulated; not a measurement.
{"series": "Core levels after adsorption of compounds of Ta on Si(100)-(2×1), with one OH and one H on each dimer, and every OH on the same side of the row", "what_changes": "the ligands", "about": "These values are gathered from the members' own records, and the series may have further members that aren't given here. A pair of members is compared in the methods that have both. The methods disagree on it if two put it in opposite orders, each by more than any stated margin, and it's otherwise too close to tell if one is within that margin. Signs are counted likewise. A percentage is null where the mean size is within the margin. Agreement between methods doesn't show that they're right.", "quantities": [{"quantity": "Ta 4f7/2 binding energy from the clean face's vacuum level, in eV", "methods_and_checks": ["Plane-wave PAW DFT in VASP 6.6.1, as the difference of total energies with and without a core hole, corrected on a surface for the hole's periodic images. Each functional takes the same structure, which r²SCAN+rVV10 in our DFT code relaxed, mostly from a learned potential's proposal. Each element's binding energies are tied to one measured line, so the functionals' agreement on their size shows little, and it's their changes between members that test them. The runs have a frozen core, and on our test molecules r²SCAN's 2p shifts of Al, Si, P and S were on average 6 to 7% larger than all-electron PySCF's, by up to 0.6 eV, and some metals' were off by as large a share or more. A small shift whose initial- and final-state parts nearly cancel can be off by a larger one. A member with unlike atoms of an element gives the sort that its note names. Unless the quantity names an element, that atom can be of another element from one member to the next, as the one that binds comes first. Outside metals each face has its own zero, its vacuum level, so a change of binding energy between faces includes that of their potentials, and spectra wouldn't show it as it stands. Members can differ in their site and coverage, and their own records have the known errors."], "members": [{"member": "TaF5", "note": "4f7/2 of Ta in TaF5, bonded to 5 F, and to O of the surface; its own record has a doubt; its sort is unchecked against measurements. Its energy was slow to settle, probably as electrons drifted into a level that the hole pulls down, so every functional's value may include some or all of that transfer.", "r²SCAN": 32.22, "HSE06": 32.52, "PBEsol": 31.55}, {"member": "TaCl5", "note": "4f7/2 of Ta in TaCl5, bonded to 5 Cl, and to O of the surface; its own record has a doubt; its sort is unchecked against measurements. Its energy was slow to settle, probably as electrons drifted into a level that the hole pulls down, so every functional's value may include some or all of that transfer.", "HSE06": 31.19, "PBEsol": 30.5}, {"member": "Ta(NMe2)5", "note": "4f7/2 of Ta in Ta(NMe2)5, bonded to 5 N, and to O of the surface; its sort is unchecked against measurements", "r²SCAN": 28.96, "HSE06": 28.92, "PBEsol": 28.44}]}, {"quantity": "shift of the named atom's line from the free molecule's, in eV", "methods_and_checks": ["Plane-wave PAW DFT in VASP 6.6.1, as the difference of total energies with and without a core hole, corrected on a surface for the hole's periodic images. Each functional takes the same structure, which r²SCAN+rVV10 in our DFT code relaxed, mostly from a learned potential's proposal. Each element's binding energies are tied to one measured line, so the functionals' agreement on their size shows little, and it's their changes between members that test them. The runs have a frozen core, and on our test molecules r²SCAN's 2p shifts of Al, Si, P and S were on average 6 to 7% larger than all-electron PySCF's, by up to 0.6 eV, and some metals' were off by as large a share or more. A small shift whose initial- and final-state parts nearly cancel can be off by a larger one. A member with unlike atoms of an element gives the sort that its note names. Unless the quantity names an element, that atom can be of another element from one member to the next, as the one that binds comes first. Outside metals each face has its own zero, its vacuum level, so a change of binding energy between faces includes that of their potentials, and spectra wouldn't show it as it stands. Members can differ in their site and coverage, and their own records have the known errors."], "members": [{"member": "TaF5", "note": "4f7/2 of Ta in TaF5, bonded to 5 F, and to O of the surface; counted from free TaF5's Ta bonded to 5 F; its own record has a doubt; its sort is unchecked against measurements. Its energy was slow to settle, probably as electrons drifted into a level that the hole pulls down, so every functional's value may include some or all of that transfer.", "r²SCAN": -3.76, "HSE06": -3.62, "PBEsol": -3.78}, {"member": "TaCl5", "note": "4f7/2 of Ta in TaCl5, bonded to 5 Cl, and to O of the surface; counted from free TaCl5's Ta bonded to 5 Cl; its own record has a doubt; its sort is unchecked against measurements. Its energy was slow to settle, probably as electrons drifted into a level that the hole pulls down, so every functional's value may include some or all of that transfer.", "r²SCAN": -2.83, "HSE06": -2.65, "PBEsol": -2.75}, {"member": "Ta(NMe2)5", "note": "4f7/2 of Ta in Ta(NMe2)5, bonded to 5 N, and to O of the surface; counted from free Ta(NMe2)5's Ta bonded to 5 N; its sort is unchecked against measurements", "r²SCAN": -0.42, "HSE06": -0.42, "PBEsol": -0.46}], "agreement": {"margin": 0.1, "all methods": {"on_each_member's_sign": {"agree": 3, "disagree": 0}, "on_each_pair's_order": {"agree": 3, "disagree": 0}}, "HSE06 against r²SCAN": {"on_each_member's_sign": {"agree": 3, "disagree": 0}, "on_each_pair's_order": {"agree": 3, "disagree": 0}, "mean_difference": 0.107, "mean_absolute_difference_as_percent_of_the_mean_size": 4.6, "mean_absolute_difference_in_changes_between_members_as_percent_of_their_mean_size": 5.4}, "PBEsol against r²SCAN": {"on_each_member's_sign": {"agree": 3, "disagree": 0}, "on_each_pair's_order": {"agree": 3, "disagree": 0}, "mean_difference": 0.00667, "mean_absolute_difference_as_percent_of_the_mean_size": 2.0, "mean_absolute_difference_in_changes_between_members_as_percent_of_their_mean_size": 3.6}}}]}